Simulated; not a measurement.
{"formula": "Sr2CuIn", "space_group": "Amm2", "property": "electric field gradients and quadrupole couplings", "method": {"name": "r²SCAN", "program": "dft", "known_error": "In our tests on 74 crystals, 83 quadrupole couplings of various elements lay typically 10% from the measured ones, and within 25% four times in five, though small ones can be far off."}, "notes": ["The gradients are for atoms at rest. Vzz is the tensor's principal value of largest size. A coupling is the size of eQVzz/h, for the isotope's tabulated quadrupole moment Q (Stone, IAEA, INDC(NDS)-0833, 2021). A site's number counts its element's sites in the structure's order.", "Spin–orbit coupling is left out, which can move the gradients at and beside In. In our tests it moved some heavy elements' by next to nothing, and Bi's in Bi₂Se₃ by over half."], "caution": "Some of these results are doubtful; see the notes after them.", "values": {"sites": {"Sr1": {"Vzz_1e21_V_per_m2": 3.57, "asymmetry": 0.5, "isotope": "87Sr", "quadrupole_coupling_size_MHz": 26.3, "highest_NQR_line_MHz": 4.3}, "Sr2": {"Vzz_1e21_V_per_m2": 4.02, "asymmetry": 0.33, "isotope": "87Sr", "quadrupole_coupling_size_MHz": 29.6, "highest_NQR_line_MHz": 4.9}, "Cu": {"Vzz_1e21_V_per_m2": -3.65, "asymmetry": 0.16, "Vzz_axis": "along a", "isotope": "63Cu", "quadrupole_coupling_size_MHz": 19.4, "highest_NQR_line_MHz": 9.76}, "In": {"Vzz_1e21_V_per_m2": 2.82, "asymmetry": 0.11, "isotope": "115In", "quadrupole_coupling_size_MHz": 52.6, "highest_NQR_line_MHz": 8.75}}}, "structure": {"cell": {"a": 4.616, "b": 4.99, "c": 11.385}, "sites": [["Sr", "2a", 0, 0, 0], ["Sr", "2b", 0.5, 0, 0.2894], ["Cu", "2a", 0, 0, 0.7005], ["In", "2b", 0.5, 0, 0.5925]], "relaxed_in": "r²SCAN", "starting_structure": "a calculated one from the Alexandria database"}, "ground_state": {"method": "r²SCAN", "program": "dft", "energy_above_hull_meV_per_atom": 91, "magnetic_order": "none"}, "notes_on_the_results": {"notes": ["By Löwdin's projections, Cu's d orbitals hold 9.78 electrons, and dxy + dx²−y² − (dxz + dyz)/2 − dz² is +0.04, with z along the axis of Vzz. These counts move charge from anions to cations, so they compare only between sites with like neighbours, and to about 0.03 electron. A positive imbalance makes Vzz more positive, but uneven p orbitals, which aren't counted, often outweigh it.", "At Sr1, Sr2 and In, a coarser mesh of k-points may change the gradient by up to a quarter, or by 0.04 × 10²¹ V/m² where it is small."]}, "run_times": {"this_property": ["r²SCAN single point with electric field gradients, 2 runs (4 atoms): 23 s (3,240 k-points) and 53 s (7,800 k-points) on 16 vCPUs (AMD EPYC).", "r²SCAN single point (4 atoms, 1,600 k-points): 48 s on 4 vCPUs (AMD EPYC).", "Together these used 23 vCPU-minutes."]}}